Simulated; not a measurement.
{"formula": "Eu2PdGe", "space_group": "Amm2", "property": "relaxed structure and formation energy", "method": {"name": "r²SCAN", "program": "dft", "known_error": "On alloys and other crystals with few anions or none in our tests, it missed measured formation enthalpies by 0.05 eV per atom and volumes by 1.5% on average. Its competing phases and elements may have used any of our builds. Put on one zero, their energies agreed within 0.13 meV per atom in nine of ten, but about one magnetic run in fifty ended in another state."}, "notes": ["A learned potential took the relaxation's first steps, and DFT finished it. No distortion of lower symmetry was looked for, except any that an order of spins or orbitals brings, so the crystal may be unstable against one.", "The hull is built from a list of measured and predicted phases of these elements, in the same method. Most of those were relaxed by a learned potential and then loosely by DFT, which in a few left the potential's cell as it was.", "In our tests the cohesive energies of 22 transition metals missed by 0.4 eV per atom on average, and a compound carries its elements' errors in proportion.", "The states at the Fermi level are averaged over about 0.1 eV.", "A label such as Eu1 counts that element's sites, in the structure's order.", "r²SCAN puts Eu's filled 4f levels too high, which narrows the gap of a compound of divalent Eu or closes it, and its volume can be 5% too small.", "r²SCAN can choose the wrong magnetic order in a metal."], "values": {"formation_energy_eV_per_atom": -0.738, "energy_above_hull_meV_per_atom": 41, "cohesive_energy_eV_per_atom": 3.82, "band_gap_eV": 0.0, "states_at_fermi_level_per_eV_per_atom": 0.79, "unenhanced_sommerfeld_coefficient_mJ_per_K2_per_mol_of_atoms": 1.85, "density_g_per_cm3": 7.67, "volume_Å3_per_atom": 26.13, "magnetic_order": "ferromagnetic", "kind_of_order_is_decided_in_this_method": true, "net_moment_μB_per_formula_unit": 14.2, "dimensions_of_bonding": 3, "is_polar": true, "nearest_neighbours_Å": {"Pd–Ge": 2.55, "Eu–Ge": 3.08, "Eu–Pd": 3.08}, "neighbours": {"Eu1": "3 Pd (1 at 3.08 and 2 at 3.10 Å), 4 Ge at 3.29 Å and 6 Eu (2 at 3.74 and 4 at 3.87 Å)", "Eu2": "3 Ge (2 at 3.08 and 1 at 3.12 Å), 4 Pd at 3.28 Å and 6 Eu (2 at 3.74 and 4 at 3.87 Å)", "Pd": "2 Ge at 2.55 Å (122° apart) and 7 Eu (1 at 3.08, 2 at 3.10 and 4 at 3.28 Å)", "Ge": "2 Pd at 2.55 Å (122° apart) and 7 Eu (2 at 3.08, 1 at 3.12 and 4 at 3.29 Å)"}, "lowest_mixture_of_other_formulas": [{"formula": "Eu3Pd2Ge2", "space_group": "Pbcm", "share_of_atoms": 0.5, "formation_energy_eV_per_atom": -0.832, "structure_is_by_analogy": true}, {"formula": "Eu5Ge3", "space_group": "I4/mcm", "share_of_atoms": 0.286, "formation_energy_eV_per_atom": -0.739, "structure_is_from": "the Materials Project"}, {"formula": "EuPd", "space_group": "Cmcm", "share_of_atoms": 0.214, "formation_energy_eV_per_atom": -0.709, "structure_is_from": "the Materials Project"}], "energy_above_that_mixture_meV_per_atom": 41}, "structure": {"cell": {"a": 4.449, "b": 4.498, "c": 10.444}, "sites": [["Eu", "2a", 0, 0, 0], ["Eu", "2b", 0.5, 0, 0.2873], ["Pd", "2a", 0, 0, 0.7047], ["Ge", "2b", 0.5, 0, 0.5856]], "relaxed_in": "r²SCAN", "before_relaxation": {"source": "a calculated one from the Open Quantum Materials Database", "space_group": "Amm2", "cell": {"a": 4.356, "b": 4.553, "c": 10.459}, "sites": [["Eu", "2a", 0, 0, 0], ["Eu", "2b", 0.5, 0, 0.2832], ["Pd", "2a", 0, 0, 0.7081], ["Ge", "2b", 0.5, 0, 0.5841]]}}, "notes_on_the_results": {"notes": ["The formation energy is relative to distorted bcc Eu (antiferromagnetic in r²SCAN), fcc Pd (ferromagnetic in r²SCAN, unlike the real metal; the moments lower that metal by about 10 meV per Pd atom) and diamond Ge.", "Learned potentials relaxed some other structures of this formula and put them higher, and DFT didn't calculate them. The nearest is in space group Fm-3m, and is estimated to lie about 110 meV per atom higher.", "The relaxed crystal is itself among the listed phases, one from OQMD."]}, "run_times": {"relaxation_and_ground_state": ["The learned potential PET-OMat, first guess at the structure, which DFT may not use (4 atoms): 8 s on 4 vCPUs (Intel Xeon).", "r²SCAN single point, 10 runs (spin-polarised): from 14 s (4 atoms, 96 k-points) to 68 s (8 atoms, 210 k-points, light settings) on 4 vCPUs (Intel Xeon), summing to 7.6 min.", "r²SCAN single point, 8 runs (spin-polarised): from 10 s (8 atoms, 288 k-points, light settings) to 67 s (16 atoms, 576 k-points) on 16 vCPUs, summing to 4.2 min.", "r²SCAN relaxation, 5 runs (spin-polarised): from 10 s (8 atoms, 196 k-points, 5 steps) to 95 s (4 atoms, 2,304 k-points, 5 steps) on 16 vCPUs, summing to 3.7 min.", "r²SCAN single point with band energies (4 atoms, 2,304 k-points, bands at 358 k-points, spin-polarised): 70 s on 16 vCPUs (Intel Xeon).", "Together these used 2.9 vCPU-hours."]}}